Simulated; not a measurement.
{"what": "Modifying a surface, as before an etch: added F, on a rearranged form of bare C54-TiSi₂(001)", "coverage": "24 F atoms in the cell, which is 15.3 per nm², or 3 for each (1×1) cell of the unreconstructed face", "series": "The coverage changes, through 1, 6, 8, 12, 18, 24, 36 and 48 in the cell.", "method": "Plane-wave PAW DFT in our DFT code, with a smooth cutoff centred on 570 eV, a Γ-centred 3×3 mesh, a dipole correction, and Gaussian smearing of 0.2 eV, extrapolated to zero. Slabs and gases were relaxed in r²SCAN+rVV10. RPBE and rev-vdW-DF2 are single points on the r²SCAN+rVV10 structures and lattice, and of those only rev-vdW-DF2 has dispersion. The cell keeps the untreated lattice, so a modified layer can be strained. Energies have no zero-point, thermal or spin–orbit terms, and none is a barrier. Each slab's energy had a search for lower electronic states, spin-polarised ones included. Each gas is the lowest of a few shapes, in each functional's own lowest spin, which needn't be the measured ground state.", "starting_surface": "Ti₃₂Si₆₄, over 156.7 Å². The slab was cut from the bulk crystal, with 4 atomic layers. The lowest 2 are held at the bulk's places. This four-layer slab takes a slight (2×1) distortion, which is calculated and not a measured one. All that, and any count in its name, describes the surface as it was first made. A further search with nothing added, on learned potentials and then in DFT, found a rearranged form, which is the start here. Its energy against the first, in eV a cell, is -1.05 in r²SCAN+rVV10, -0.67 in RPBE and -0.69 in rev-vdW-DF2. Back bonds broken: 12 Si–Ti and 5 Si–Si. New ones: 1 Ti–Ti, 6 Si–Si and 7 Si–Ti. Atoms other than H, N, O, S and halogens that lie over 1.2 Å from the first places that they best match: 5 Si (up to 3.8 Å; 1 lifted, by up to 1.5) and 2 Ti (up to 3.9 Å). Its top, from which heights count, lies 1.5 Å above the first form's. A real surface needn't have this form.", "search": "Basin hopping with short anneals, on the learned potentials PET-MAD-XS and PET-MAD-S (1.6), which have no spin, tried 9,221 structures, with the added atoms on the surface, in its bonds and beneath it. From the lowest, 200 more were tried on another learned potential. The lowest from a search that began on the surface as it was first made was a start and a candidate too. The lowest structures at a neighbouring coverage (after a further search) and with other added elements were also tried here, first on a learned potential. The surface's own atoms could move, but none was added or lost. A structure didn't count if a molecule had come off, if two like added atoms had bonded, if one lay among the held atoms, or if it stood over 6 Å above the starting top. DFT calculated 21 of them and relaxed 5, with PET-MAD-S choosing the optimiser's steps. DFT ranked them without spin, apart from the few that had a search for lower states, and then tried 17 of the others again with spin. The lowest in this cell needn't be the real surface's form, nor one that it can reach.", "known_errors": "This surface's values haven't been checked against measurements. On elemental metals, r²SCAN+rVV10 overbound 14 measured adatoms by a mean 12% of their bonds (0.41 eV), and RPBE erred by 5%. Against nine measured enthalpies of reactions among main-group gases, the bare electronic energies were off by a mean 2% (0.16 eV) in r²SCAN+rVV10, 8% in RPBE, 5% in rev-vdW-DF2 and 2% in HSE06. Against four of tungsten's fluorides, which also lack spin–orbit coupling, r²SCAN+rVV10 overbound by a mean 7% (0.9 eV). Removal energies haven't been checked against measurements, and aren't etch rates. They can jump by several eV between coverages, with how well the hole heals. Of about 1,600 whose remaining atoms another calculation also reached, a fifth were over 10% lower with the rest in its lowest known form. RPBE's removal energies can be far below the others'. In one test each on Si, TiN and HfO₂, relaxing the slabs in RPBE at its own volume raised them by 1, 5 and 19% (up to 0.65 eV), which closed under a fifth of that difference. A second search, twice as hard and from another seed, ended over 0.05 eV a cell above or below the first in 3 of 78 plain overlayers, and in 33 of 76 rebuilt layers. Those 33 differed by a median 3% of the mean reaction energy (0.04 eV), and four by over 10%. On the same structures and one k-point, VASP differed from our DFT code by a mean 0.7% in both 173 reaction energies (0.01 eV) and 100 removal energies (0.03 eV). Lower structures can still have been missed. A rebuilt layer's shift of levels depends on the structure that its search ended in, which all the methods share. In 76 such layers a second search moved it by a mean 22% (0.24 eV) in r²SCAN+rVV10, and by up to 2 eV, with a change of sign. It moved 78 plain overlayers' shifts by a mean 4%, and seven of those by 0.05 to 0.5 eV.", "lowest_structure_in_r²SCAN+rVV10": "Back bonds broken in the cell: 47. Added atoms that lie beneath a neighbour: 4. Atoms other than H, N, O, S and halogens that lie over 1.2 Å from the starting places that they best match: 12 Si (up to 4.1 Å; 4 lifted by over 1.5 Å, and at most 2.8) and 3 Ti (up to 4.5 Å). With so many moved, another matching of the atoms could give far fewer broken and new bonds. New bonds among the surface's own atoms: 1 Ti–Ti, 14 Si–Ti and 20 Si–Si.", "reaction_energies_eV (negative is downhill)": [{"reaction": "1/2 F₂(g) → F(surface)", "mean_from_the_starting_surface": {"r²SCAN+rVV10": -4.41, "RPBE": -3.78, "rev-vdW-DF2": -4.14}, "methods_on_its_sign": "they agree", "mean_from_18_to_24_in_the_cell": {"r²SCAN+rVV10": -4.37, "RPBE": -3.62, "rev-vdW-DF2": -4.07}}, {"reaction": "F(g) → F(surface)", "mean_from_the_starting_surface": {"r²SCAN+rVV10": -5.28, "RPBE": -4.76, "rev-vdW-DF2": -5.32}, "methods_on_its_sign": "they agree"}, {"reaction": "HF(g) → F(surface) + 1/2 H₂(g)", "mean_from_the_starting_surface": {"r²SCAN+rVV10": -1.6, "RPBE": -1.08, "rev-vdW-DF2": -1.43}, "methods_on_its_sign": "they agree"}], "taking_off_an_atom": {"about": "The energy to take one atom of the surface into the gas, alone or with ligands from within 5 Å. PET-MAD-S ranked up to 12 unlike atoms that have enough within that reach, mostly with only their own and the nearest others, and DFT relaxed what the easiest of those left behind. That had no further search, so each value is an upper bound on its reaction's energy in this cell. A lone atom was taken from a modified site. Bonds and moves are net changes, since a like atom can drop into the hole. Only these products were tried.", "from_this_surface": [{"leaves_as": "Ti(g)", "its_unpaired_electrons_in_r²SCAN+rVV10": 4, "energy_eV": {"r²SCAN+rVV10": 7.77, "RPBE": 7.02, "rev-vdW-DF2": 7.9}, "methods_on_the_sign": "they agree", "bonds_cut": {"Si–Ti": 5, "Ti–F": 3}, "net_bonds_gained_by_the_rest": {"Si–Si": 1}, "atoms_tried": 1, "largest_move_of_the_rest_Å": 0.51}, {"leaves_as": "TiF₄(g)", "its_unpaired_electrons_in_r²SCAN+rVV10": 0, "energy_eV": {"r²SCAN+rVV10": 4.47, "RPBE": 1.85, "rev-vdW-DF2": 3.5}, "methods_on_the_sign": "they agree", "bonds_cut": {"Si–Ti": 5, "Ti–F": 3, "Si–F": 3}, "net_bonds_gained_by_the_rest": {"Si–Si": 1, "Si–Ti": 1, "Ti–F": -1}, "its_ligands": "It had 3 of its 4 ligands, and took 1 from other atoms.", "atoms_tried": 1, "largest_move_of_the_rest_Å": 2.47}, {"leaves_as": "SiF₄(g)", "its_unpaired_electrons_in_r²SCAN+rVV10": 0, "energy_eV": {"r²SCAN+rVV10": 0.66, "RPBE": -0.7, "rev-vdW-DF2": 0.34}, "methods_on_the_sign": "they disagree, though the two with dispersion agree", "bonds_cut": {"Si–F": 1, "Ti–F": 2}, "its_ligands": "It had 4 of its 4 ligands already.", "atoms_tried": 3, "largest_move_of_the_rest_Å": 0.35}], "from_the_starting_surface": [{"leaves_as": "Ti(g)", "its_unpaired_electrons_in_r²SCAN+rVV10": 4, "energy_eV": {"r²SCAN+rVV10": 6.74, "RPBE": 6.46, "rev-vdW-DF2": 7.1}, "methods_on_the_sign": "they agree", "bonds_cut": {"Ti–Ti": 1, "Si–Ti": 6}, "atoms_tried": 8, "largest_move_of_the_rest_Å": 0.59}]}, "the_modified_layer": {"about": "All in r²SCAN+rVV10, as means over each group. For the surface's own atoms, two numbers are the values before and after the modification. Bonds are judged by distance. A back bond joins two of the starting surface's atoms, other than H and terminal groups, and counts as broken once it's 25% longer or another atom has gone into it. ICOHP (more negative for a stronger covalent bond, and not a bond energy) and the bond order ICOBI come from our DFT code's own, still provisional projection, and compare only between bonds of the same elements. Bader's charges are left out where their basins are in doubt. Löwdin's depend on the projection, and show only trends.", "added_atoms": [{"atoms": "8 F, bonded to 1 Si and 1 Ti", "height_over_those_Å": 0.85, "Bader_charge_e": -0.86, "Löwdin_charge_e": -0.45, "F–Si": {"length_Å": 1.629, "ICOHP_eV": -8.0, "ICOBI": 0.58}, "F–Ti": {"length_Å": 2.243, "ICOHP_eV": -1.61, "ICOBI": 0.17}}, {"atoms": "8 F, bonded to 1 Si", "height_over_those_Å": 0.9, "Bader_charge_e": -0.85, "Löwdin_charge_e": -0.47, "F–Si": {"length_Å": 1.575, "ICOHP_eV": -9.13, "ICOBI": 0.68}}, {"atoms": "4 F, bonded to 3 Ti", "height_over_those_Å": 0.62, "Bader_charge_e": -0.79, "Löwdin_charge_e": -0.47, "F–Ti": {"length_Å": 2.085, "ICOHP_eV": -2.38, "ICOBI": 0.26}}, {"atoms": "4 F, bonded to 1 Si and 2 Ti, with at least one of those over 0.6 Å above it", "height_over_those_Å": 0.0, "Bader_charge_e": -0.84, "Löwdin_charge_e": -0.48, "F–Si": {"length_Å": 1.877, "ICOHP_eV": -4.65, "ICOBI": 0.34}, "F–Ti": {"length_Å": 2.201, "ICOHP_eV": -1.76, "ICOBI": 0.19}}], "lowest_and_highest_added_atom_over_the_starting_top_Å": [-1.63, 2.62], "mean_distance_to_the_nearest_like_added_atom_Å": {"F": 2.33}, "the_surface's_atoms": [{"atoms": "4 lifted Si, bonded to 5 F of the added atoms", "rise_Å": 2.59, "Bader_charge_e": [-0.66, 3.4], "change_of_Löwdin_charge_e": 2.31, "back_bonds_an_atom": {"before": 5.2, "kept": 0.0, "broken": 5.2}}, {"atoms": "4 Ti, bonded to 1 F of the added atoms", "rise_Å": 0.0, "Bader_charge_e": [1.26, 1.34], "change_of_Löwdin_charge_e": 0.13, "back_bonds_an_atom": {"before": 9.2, "kept": 7.5, "broken": 1.8, "new": {"Si": 0.8, "Ti": 1.0}}, "kept_back_bonds": {"to": "Si, Ti", "length_Å": [2.694, 2.705], "ICOHP_eV": [-1.58, -1.59], "ICOBI": [0.296, 0.305]}}, {"atoms": "8 Ti, bonded to 3 F of the added atoms", "rise_Å": 0.04, "Bader_charge_e": [1.25, 1.47], "change_of_Löwdin_charge_e": 0.15, "back_bonds_an_atom": {"before": 6.8, "kept": 3.9, "broken": 2.9, "new": {"Ti": 0.5, "Si": 1.4}}, "kept_back_bonds": {"to": "Si, Ti", "length_Å": [2.632, 2.603], "ICOHP_eV": [-1.92, -2.17], "ICOBI": [0.428, 0.487]}}], "broken_back_bonds_in_the_cell": 47}, "levels_eV": {"work_function_before_and_after": {"r²SCAN+rVV10": [4.5, 5.53], "RPBE": [4.3, 5.33], "rev-vdW-DF2": [4.58, 5.6]}, "its_change": {"r²SCAN+rVV10": 1.02, "RPBE": 1.03, "rev-vdW-DF2": 1.02}}, "other_structures": {"others_that_r²SCAN+rVV10_relaxed_to_within_0.01_to_0.2_eV_a_cell": 1}, "structure": {"about": "Relaxed in r²SCAN+rVV10, in Cartesian Å, and without its 48 deepest atoms.", "cell": [[12.547, 0.0, 0.0], [-1.763, 12.492, 0.0], [0.0, 0.0, 26.0]], "added": ["F 1.95 3.73 12.60", "F 10.92 6.85 12.60", "F 7.35 9.97 12.60", "F 5.53 0.60 12.60", "F 9.32 8.25 11.47", "F 0.35 5.13 11.47", "F 3.93 2.00 11.47", "F 5.74 11.37 11.47", "F -0.62 7.82 10.66", "F 2.96 4.70 10.66", "F 8.35 10.95 10.66", "F 6.54 1.58 10.66", "F 1.16 2.62 10.63", "F 10.13 5.74 10.63", "F 6.55 8.86 10.63", "F 2.98 11.99 10.63", "F 10.08 7.62 9.35", "F 1.11 4.50 9.34", "F 6.50 10.74 9.34", "F 4.68 1.37 9.34", "F 2.76 3.07 8.35", "F 4.58 12.44 8.35", "F -0.81 6.19 8.35", "F 8.16 9.31 8.35"], "others": ["Si 1.52 4.12 11.14", "Si 5.09 1.00 11.14", "Si 10.48 7.24 11.14", "Si 6.91 10.37 11.14", "Si 11.63 0.81 8.81", "Si 0.89 10.18 8.81", "Si 8.05 3.93 8.81", "Si 4.47 7.05 8.81", "Ti 6.59 2.03 8.46", "Ti 8.40 11.40 8.46", "Ti 3.01 5.15 8.46", "Ti -0.57 8.27 8.46", "Ti 0.75 2.53 8.42", "Ti 2.56 11.90 8.42", "Ti 9.72 5.65 8.42", "Ti 6.14 8.77 8.42", "Si 10.95 10.63 8.30", "Si 9.14 1.26 8.30", "Si 5.56 4.38 8.30", "Si 1.98 7.50 8.30", "Si 1.85 0.09 8.28", "Si 7.24 6.34 8.28", "Si 10.82 3.21 8.28", "Si 3.66 9.46 8.28", "Si 1.82 5.77 6.30", "Si 5.40 2.65 6.30", "Si 10.79 8.89 6.30", "Si 7.22 12.02 6.30", "Ti 2.62 3.21 6.29", "Ti 6.19 0.09 6.29", "Ti 11.59 6.33 6.29", "Ti 8.01 9.45 6.29", "Si -0.03 3.64 6.28", "Si 3.54 0.52 6.28", "Si 8.94 6.76 6.28", "Si 5.36 9.89 6.28", "Si 4.45 5.16 6.28", "Si 8.03 2.03 6.28", "Si 0.87 8.28 6.28", "Si 9.84 11.40 6.28", "Ti 7.24 4.64 6.27", "Ti 10.82 1.52 6.27", "Ti 3.66 7.76 6.27", "Ti 0.08 10.88 6.27", "Si 0.94 1.06 6.27", "Si 9.91 4.19 6.27", "Si 6.33 7.31 6.27", "Si 2.75 10.43 6.27"]}, "run_times": ["r²SCAN+rVV10 relaxation of the starting surface in our DFT code, with other functionals' single points, 2 runs (96 atoms): 1,681 to 2,673 s each on 16 vCPUs (AMD EPYC, Intel Xeon).", "r²SCAN+rVV10 relaxations of a gas in our DFT code, with other functionals' single points, 7 runs (1 to 5 atoms): 29 to 1,851 s each on 8 vCPUs (AMD EPYC).", "r²SCAN+rVV10 relaxations with the treatment undone, in our DFT code (96 atoms): 142 s on 32 vCPUs (AMD EPYC).", "r²SCAN+rVV10 relaxations of the surfaces that products leave behind, in our DFT code, with other functionals' single points, 2 runs (95 to 115 atoms): 4,570 to 4,772 s each on 32 vCPUs (Intel Xeon).", "basin hopping on the learned potentials PET-MAD-XS and PET-MAD-S (1.6), 3 runs (120 atoms): 2,409 to 5,873 s each on 16 vCPUs (AMD EPYC).", "random changes to structures, with no calculation: 8 s on 4 vCPUs (AMD EPYC).", "relaxations with a learned potential, and not DFT, 4 runs (120 atoms): 1 to 36 s each on one shared H100.", "r²SCAN+rVV10 relaxations of a coverage's candidates in our DFT code, with other functionals' single points, 2 runs (120 atoms): 5,592 to 6,346 s each on 32 vCPUs (Intel Xeon)."]}